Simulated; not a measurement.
{"material": "amorphous Sb₃₃Ge₃₁Se₃₆", "nominal_atomic_percent": {"Ge": 31.0, "Sb": 33.0, "Se": 36.0}, "how_its_cells_were_made": "A learned potential (a NEP) cooled 6 melts of about 100 atoms (starting temperature 1200 K) at 0.7 K/ps, under 0.3 GPa, and another, PET-MAD, annealed them. VASP, in r²SCAN+rVV10 without spin, then relaxed each glass's atoms and volume at 0 K. The melts were cooled under a load, which was chosen to bring six trial glasses near their measured densities. So fast a quench leaves more disorder than a real glass has, and the composition may really crystallise or unmix.", "cell": "Number 5 of 6. One cell's values scatter about the glass's.", "atoms_in_the_cell": {"Ge": 30, "Sb": 32, "Se": 35}, "structure": {"method": "A learned potential's quench, last relaxed in r²SCAN+rVV10 by our DFT code.", "cubic_cell_side_angstrom": 14.089, "positions_angstrom": {"Ge": [[2.25, 7.11, 10.75], [4.84, 11.28, 12.76], [12.84, 12.47, 9.7], [11.39, 13.08, 7.53], [0.8, 13.76, 5.78], [2.66, 8.72, 5.72], [8.19, 9.78, 1.08], [3.5, 2.22, 5.6], [1.61, 8.86, 12.38], [5.31, 13.62, 12.08], [6.52, 10.44, 5.86], [0.93, 10.52, 5.49], [7.59, 13.63, 1.17], [9.43, 5.87, 11.27], [9.55, 3.02, 8.22], [11.44, 1.45, 11.2], [4.1, 1.3, 13.32], [4.06, 5.61, 0.14], [8.65, 3.69, 10.48], [5.51, 13.64, 8.09], [12.46, 0.11, 13.05], [9.89, 5.5, 5.42], [10.78, 8.46, 2.49], [1.66, 4.99, 13.57], [2.19, 8.92, 0.68], [9.31, 7.91, 5.81], [3.29, 7.06, 1.97], [11.17, 1.2, 8.72], [2.71, 6.25, 5.73], [5.86, 6.26, 11.05]], "Sb": [[13.02, 13.28, 3.83], [3.69, 11.11, 1.1], [2.81, 10.85, 11.17], [1.92, 1.52, 11.72], [13.42, 3.26, 6.01], [3.08, 2.92, 8.09], [12.99, 9.37, 12.82], [9.37, 5.46, 13.98], [1.15, 5.0, 7.52], [7.4, 10.5, 12.52], [3.12, 0.85, 1.68], [11.02, 11.92, 13.08], [5.38, 5.81, 5.43], [8.51, 0.52, 4.26], [7.44, 2.36, 6.68], [10.41, 9.2, 9.88], [2.85, 9.68, 8.35], [1.32, 12.69, 1.05], [8.64, 11.65, 4.63], [11.94, 4.14, 13.55], [5.65, 3.47, 13.94], [0.71, 13.02, 12.3], [12.97, 7.12, 3.52], [4.49, 3.76, 3.6], [7.99, 13.27, 12.57], [1.16, 2.43, 0.25], [5.98, 3.61, 10.99], [11.14, 9.48, 7.03], [4.39, 9.99, 4.13], [5.59, 4.31, 7.87], [12.56, 1.78, 1.08], [1.95, 5.23, 3.39]], "Se": [[13.08, 7.41, 6.03], [11.23, 0.3, 5.44], [9.8, 0.06, 1.98], [4.7, 0.09, 5.86], [5.6, 11.23, 7.97], [8.17, 4.12, 4.63], [6.37, 1.0, 2.64], [13.63, 6.07, 14.07], [12.7, 3.53, 11.18], [10.48, 12.49, 10.55], [11.3, 5.1, 3.5], [11.02, 4.75, 7.42], [8.61, 8.16, 3.51], [10.52, 10.73, 1.77], [1.01, 7.84, 8.86], [10.42, 7.76, 0.16], [1.28, 1.82, 4.56], [4.06, 13.91, 9.96], [11.44, 6.85, 10.49], [5.28, 7.32, 13.09], [1.11, 11.5, 7.72], [13.46, 1.95, 8.25], [4.29, 7.06, 9.44], [9.41, 2.24, 12.26], [12.93, 10.0, 9.99], [7.22, 8.36, 6.92], [5.36, 7.94, 2.76], [14.08, 9.65, 1.26], [1.86, 4.78, 11.18], [9.4, 11.64, 7.39], [12.79, 10.8, 4.54], [7.58, 0.37, 8.71], [6.97, 11.56, 2.3], [7.83, 7.35, 10.3], [2.19, 12.23, 4.35]]}}, "density": {"method": "The volume that VASP's r²SCAN+rVV10 gave after the learned potential's quench.", "known_error": "It was about 4% under the measured density in 32 chalcogenide glasses and films.", "g_per_cm3": 5.25}, "thermal_conductivity": {"method": "Calculated by the harmonic theory of Allen and Feldman, in r²SCAN+rVV10 without spin, by our plane-wave PAW DFT code. That relaxed the cell's atoms again at its volume, to 0.003 eV/Å, and found its force constants by perturbation theory, at 300 eV and Γ. They were interpolated to 4×4×4 wavevectors. The long-ranged forces of the Born charges are left out in this cell, where the filled and empty levels at that k-point, which may be a defect's, lie within 0.5 eV, and the levels there are smeared by 0.05 eV. A mode's diffusivity sums its couplings to the others by the heat flux, and we gave that sum's delta function a Gaussian's standard deviation of 0.4 meV, which is four spacings of the lower half of the modes. The modes have Bose–Einstein statistics, and the structure is frozen at every temperature. Anharmonicity, the long free paths of sound waves, any electrons' heat and a film's interfaces are left out.", "known_error": "It usually reads low, and it failed its check on changes. For about 35 chalcogenide glasses and films at room temperature, it gave a median of about 0.75 of the measured value, and 0.6 to 1.15 for eight in ten. Most bulk selenides read about 0.7, as did Ge₂Sb₂Te₅, the best-measured film, while one laboratory's films and two Te-rich glasses mostly read high. It followed the changes among bulk Ge–Ga–Se glasses, but among like tellurides it did worse than assuming none. Other temperatures are unchecked, and many such glasses soften or crystallise below 600 K.", "at_300_k_w_per_m_k": 0.17, "along_x_y_and_z_at_300_k_w_per_m_k": [0.166, 0.192, 0.152], "by_temperature_w_per_m_k": {"100 K": 0.157, "150 K": 0.165, "200 K": 0.168, "250 K": 0.169, "300 K": 0.17, "400 K": 0.171, "500 K": 0.172, "600 K": 0.172}}, "run_times": ["r²SCAN+rVV10 relaxation, perturbation theory and Allen–Feldman sums in our DFT code (97 atoms): 879 s on 16 vCPUs (AMD EPYC)."]}